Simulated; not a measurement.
{"fragment": "MoBr", "formula": "MoBr", "face": "tetragonal MoSi₂(110)", "about": "Part of a network of reactions for the thermal atomic layer deposition of MoSi2 on itself. The slab was cut from the crystal at rev-vdW-DF2's lattice (a = 3.215, c = 7.867 Å), and is 6.8 Å thick, with its lowest 50% of atoms held and Mo and Si outermost. In rev-vdW-DF2 its surface energy is 8% above that of the lowest face that was tried, (112), at chemical potentials midway between those of the film's equilibria with its two neighbouring solids. In rev-vdW-DF2's tests of this slab with Cl, CO and an adatom, a finer k-mesh than the energies' moved an energy of adsorption by up to 0.005 eV (0.2%), a wider cell (where the site was the same) by 0.007 eV (0.3%), and more held layers by 0.04 eV (2.1%), where the percentages are of those energies' mean size. The film is taken to be this form of the crystal, though it may grow in another, or be amorphous.", "method": "Plane-wave PAW DFT. rev-vdW-DF2 made the structures and vibrations, from starts that learned potentials proposed, and r²SCAN+rVV10, optB88-vdW and RPBE are single points on those structures. optB88-vdW is close kin to rev-vdW-DF2, so their agreement shows little, and RPBE has no dispersion, so it binds large fragments too weakly. A star marks what is adsorbed. Each fragment is alone in its cell on a clean face, where a film that grows is crowded and rough. Energies are electronic, with no zero-point energy unless they say so. The slab is Mo28Si56, with its lowest 42 atoms held, in a cell of 1.25 nm² by 25 Å, with a dipole correction. Its k-mesh is 2×2 shifted for structures and 3×3 for energies, which are extrapolated from a Gaussian smearing of 0.2 eV. Each energy had a search for lower electronic states. rev-vdW-DF2's also tested for a magnet, and the other methods have spin only where it found one. Free molecules and solids were relaxed in rev-vdW-DF2 too, in cells and meshes of their own, and each method has one cutoff for them and the slab. Atoms count as bonded within 1.22 times the sum of their covalent radii plus 0.1 Å, and hollows of different stacking aren't told apart. Wavenumbers are with the slab held still, so by the reduced mass the stretch of a bond to one of its atoms is too low, by up to about half where that atom is much the lighter.", "search": "The learned potential PET-MAD relaxed 40 starts, which were made by docking it at random sites. It then tried 16 changes to the lowest. Another learned potential relaxed 48 more starts. DFT relaxed 5 of the proposed structures.", "known_errors": ["Against 9 binding energies of H, O and small molecules on Ru, Rh and Ir, derived from measurements, the mean absolute error was 0.33 eV (29% of the mean size) in rev-vdW-DF2, 0.49 (43%) in r²SCAN+rVV10, 0.33 (29%) in optB88-vdW and 0.29 (25%) in RPBE. In rev-vdW-DF2, all of them were too strong. RPBE's error is mostly that of NH₃ and two alkanes, which it binds too weakly or not at all. In rev-vdW-DF2, 7 differences between them of over 0.2 eV (0.61 on average) were 25% off, and 100% had the right sign. So rev-vdW-DF2 missed our pass mark (0.2 eV and 25%, with differences under 50% off and 85% right in sign). Trends between faces are barely tested. No measured case had a halogen, a precursor or a large ligand, or was on Mo or a compound.", "In all 26 whole reactions that were checked against tabulated enthalpies (of metal halides, carbonyls and RuO₄), all four methods put the way from the gaseous precursor to the film too far uphill, by a mean 1.6 to 1.9 eV a molecule (47% to 57% of the mean size). Their spread doesn't show this error, and how it's shared among the steps is unknown.", "A random 75 early fragments were searched again, about three times as hard and from another seed. In rev-vdW-DF2 that found a state over 0.1 eV lower (3% of a mean formation energy) in 6 of them, by at most 0.8 eV. The larger ones among them had had about 50 to 65 starts on PET-MAD, where later ones have 112."], "formation_energy_eV": {"reaction": "Mo(solid) + HBr(g) → MoBr* + 0.5 H2(g)", "rev-vdW-DF2": -0.35, "r²SCAN+rVV10": -0.37, "optB88-vdW": -0.51, "RPBE": -0.24, "range": "0.27 eV, 73% of their mean size (0.16 eV without RPBE)", "signs": "agree"}, "in_rev-vdW-DF2": {"bonded": "Mo to 1 Mo and 2 Si", "bonds_to_the_slab_Å": {"Mo1–Si(s)": [2.35, 2.45], "Mo1–Mo(s)": [2.4]}, "own_bonds_Å": {"Mo1–Br2": 2.44}, "bader_charge_e": -0.14, "bader_charges_e": {"Mo1": 0.38, "Br2": -0.52}, "work_function_eV": {"clean": 4.45, "with_it": 5.08}, "d_band_centre_of_the_bonded_atoms_when_clean_eV": -0.11, "largest_move_of_a_slab_atom_Å": 0.29, "wavenumbers_cm-1": "25 29 110 167 175 305", "poses_and_their_eV_above_it_on_the_structures_mesh": [["Mo to 1 Mo and 2 Si", 0.0], ["Mo to 1 Mo and 2 Si", 0.02], ["Mo to 2 Mo and 2 Si; Br to 1 Mo", 0.08], ["Mo to 2 Mo and 3 Si; Br to 1 Mo", 0.27]], "structure_Å": "Mo1 0.00 0.00 1.74; Br2 -1.06 0.09 3.94; Si(s) 0.41 1.45 -0.07; Si(s) 1.30 -1.44 0.23; Mo(s) -1.36 -0.80 -0.07"}, "run_times": ["a search for a fragment's poses with the learned potential PET-MAD (86 atoms): 188 s on 16 vCPUs (Intel Xeon).", "relaxations with a learned potential, and not DFT (86 atoms): 6 s on one shared H100.", "rev-vdW-DF2 relaxation of a slab, 6 runs (84 to 86 atoms): 23 to 250 s each on 16 vCPUs (AMD EPYC, Intel Xeon).", "rev-vdW-DF2 single point on a slab, with a search for lower electronic states, 4 runs (84 to 86 atoms): 23 to 1,134 s each on 16 vCPUs (AMD EPYC, Intel Xeon).", "r²SCAN+rVV10 single point on a slab, with a search for lower electronic states, 2 runs (84 to 86 atoms): 89 to 150 s each on 16 vCPUs (AMD EPYC).", "optB88-vdW single point on a slab, with a search for lower electronic states, 2 runs (84 to 86 atoms): 34 to 71 s each on 16 vCPUs (AMD EPYC, Intel Xeon).", "RPBE single point on a slab, with a search for lower electronic states, 2 runs (84 to 86 atoms): 37 to 61 s each on 16 vCPUs (AMD EPYC, Intel Xeon).", "rev-vdW-DF2 force constants of an adsorbate by finite differences in the DFT code (86 atoms): 187 s on 16 vCPUs (Intel Xeon)."]}